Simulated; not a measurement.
{"formula": "C14H12BrClOS", "space_group": "P1", "property": "relaxed structure and formation energy", "method": {"name": "r²SCAN+rVV10", "program": "dft", "known_error": "On molecular and organic crystals with hydrogen in our tests, none with a Hubbard U, it put 14 formation energies 0.1 eV per atom below their measured enthalpies, and made volumes 5% too small, on average. Its competing phases and elements may have used any of our builds. Put on one zero, their energies agreed within 0.13 meV per atom in nine of ten, but about one magnetic run in fifty ended in another state."}, "notes": ["The hull is built from a list of measured and predicted phases of these elements, in the same method. Most of those were relaxed by a learned potential and then loosely by DFT, which in a few left the potential's cell as it was.", "The formation energy leaves out zero-point energy, which matters with so much hydrogen.", "The cohesive energy is relative to free atoms, and not to free molecules.", "An organic compound can lie far above the hull and still keep, since its bonds change only over high barriers.", "The groups are judged by their atoms' distances, and leave out bonds to metals.", "A label such as C1 counts that element's sites, in the structure's order.", "The formation energy is relative to graphite, H₂ molecules, O₂ molecules, orthorhombic S₈, solid Br₂ and Cl₂ molecules.", "Our list of phases has no other structure of this formula, so none was compared.", "In a crystal of molecules, the gap in r²SCAN+rVV10 was typically 35 to 45% narrower than by G₀W₀ in our tests."], "values": {"formation_energy_eV_per_atom": -0.06, "energy_above_hull_meV_per_atom": 208, "cohesive_energy_eV_per_atom": 4.88, "band_gap_eV": 3.62, "gap_is_direct": false, "least_direct_gap_eV": 3.67, "density_g_per_cm3": 1.71, "volume_Å3_per_atom": 11.11, "magnetic_order": "none", "covalent_groups_of_non_metals_per_formula_unit": {"C14H12BrClOS": 1}, "dimensions_of_bonding": 0, "is_polar": true, "nearest_neighbours_Å": {"C–H": 1.08, "C–C": 1.38, "O–S": 1.49, "C–Cl": 1.74, "C–Br": 1.95}, "neighbours": {"C1, C2, C6, C10, C11, C13, C14, C17, C18, C19, C20, C21, C22, C23, C24, C25, C27 and C28": "1 H at 1.08 to 1.09 Å and 2 C at 1.38 to 1.40 Å (C–C–C 119 to 121°)", "C3 and C26": "3 C at 1.39 to 1.51 Å", "C4 and C9": "2 H at 1.09 to 1.10 Å (108° apart) and 2 C at 1.50 to 1.52 Å (C–C–C 111 to 112°)", "C5 and C12": "1 H at 1.09 Å, 1 C at 1.51 to 1.52 Å, 1 S at 1.83 to 1.84 Å and 1 Br at 1.95 to 1.96 Å", "C7 and C15": "2 C at 1.39 Å (121° apart) and 1 S at 1.79 Å", "C8 and C16": "2 C at 1.39 Å (122° apart) and 1 Cl at 1.74 Å", "H1, H2, H3, H4, H5, H6, H7, H8, H9, H10, H11, H12, H13, H14, H15, H16, H17, H18, H19, H20, H21, H22, H23 and H24": "1 C at 1.08 to 1.10 Å", "O1 and O2": "1 S at 1.49 to 1.50 Å", "S1 and S2": "1 O at 1.49 to 1.50 Å and 2 C at 1.79 to 1.84 Å", "Br1 and Br2": "1 C at 1.95 to 1.96 Å", "Cl1 and Cl2": "1 C at 1.74 Å"}, "lowest_mixture_of_other_formulas": [{"formula": "C", "share_of_atoms": 0.417}, {"formula": "CH4", "space_group": "I-43m", "share_of_atoms": 0.25, "formation_energy_eV_per_atom": -0.258, "structure_is_from": "the Materials Project"}, {"formula": "H3SBr", "space_group": "R3m", "share_of_atoms": 0.167, "formation_energy_eV_per_atom": -0.253, "structure_is_from": "OQMD"}, {"formula": "(H3O)Cl", "space_group": "R3m", "share_of_atoms": 0.167, "formation_energy_eV_per_atom": -0.969, "structure_is_from": "the Materials Project"}], "energy_above_that_mixture_meV_per_atom": 208}, "structure": {"cell": {"a": 9.007, "b": 9.684, "c": 9.858, "alpha": 84.13, "beta": 62.04, "gamma": 62.55}, "sites": [["C", "1a", 0, 0, 0], ["C", "1a", 0.0041, 0.5095, 0.8686], ["C", "1a", 0.0118, 0.5227, 0.0046], ["C", "1a", 0.0281, 0.8116, 0.4277], ["C", "1a", 0.053, 0.8366, 0.5643], ["C", "1a", 0.0663, 0.5371, 0.4108], ["C", "1a", 0.0951, 0.0148, 0.7298], ["C", "1a", 0.1406, 0.035, 0.9828], ["C", "1a", 0.1902, 0.4147, 0.0149], ["C", "1a", 0.2374, 0.0472, 0.7129], ["C", "1a", 0.2627, 0.0558, 0.8399], ["C", "1a", 0.3539, 0.447, 0.907], ["C", "1a", 0.5051, 0.1827, 0.1507], ["C", "1a", 0.5073, 0.1635, 0.2914], ["C", "1a", 0.5663, 0.2842, 0.0598], ["C", "1a", 0.5721, 0.2459, 0.3372], ["C", "1a", 0.6332, 0.365, 0.1056], ["C", "1a", 0.6354, 0.3465, 0.2462], ["C", "1a", 0.6727, 0.656, 0.5689], ["C", "1a", 0.688, 0.7295, 0.9775], ["C", "1a", 0.6919, 0.7409, 0.1153], ["C", "1a", 0.7516, 0.7571, 0.5347], ["C", "1a", 0.7909, 0.4945, 0.5237], ["C", "1a", 0.8438, 0.6126, 0.8546], ["C", "1a", 0.854, 0.6385, 0.1281], ["C", "1a", 0.9487, 0.6989, 0.4553], ["C", "1a", 0.977, 0.9895, 0.8727], ["C", "1a", 0.9878, 0.4351, 0.445], ["H", "1a", 0.0807, 0.3093, 0.4094], ["H", "1a", 0.1247, 0.4183, 0.7723], ["H", "1a", 0.1639, 0.7724, 0.3212], ["H", "1a", 0.1654, 0.4244, 0.1337], ["H", "1a", 0.2196, 0.4911, 0.3489], ["H", "1a", 0.2356, 0.2925, 0.9789], ["H", "1a", 0.329, 0.0646, 0.6005], ["H", "1a", 0.3655, 0.4603, 0.7915], ["H", "1a", 0.3758, 0.078, 0.8275], ["H", "1a", 0.4599, 0.1164, 0.1107], ["H", "1a", 0.4588, 0.0851, 0.3628], ["H", "1a", 0.5195, 0.7035, 0.6312], ["H", "1a", 0.5629, 0.81, 0.9665], ["H", "1a", 0.5682, 0.828, 0.2134], ["H", "1a", 0.6867, 0.4398, 0.0315], ["H", "1a", 0.6882, 0.4077, 0.2829], ["H", "1a", 0.6598, 0.8829, 0.5707], ["H", "1a", 0.7306, 0.4147, 0.5497], ["H", "1a", 0.8396, 0.6004, 0.7486], ["H", "1a", 0.8576, 0.648, 0.235], ["H", "1a", 0.8671, 0.9622, 0.8868], ["H", "1a", 0.9101, 0.9797, 0.1116], ["H", "1a", 0.928, 0.9261, 0.4167], ["H", "1a", 0.9335, 0.8461, 0.6756], ["O", "1a", 0.2361, 0.0087, 0.4257], ["O", "1a", 0.5967, 0.1429, 0.8244], ["S", "1a", 0.0593, 0.0227, 0.5647], ["S", "1a", 0.5919, 0.2895, 0.8678], ["Br", "1a", 0.2821, 0.6586, 0.5557], ["Br", "1a", 0.3279, 0.6408, 0.9785], ["Cl", "1a", 0.1664, 0.0482, 0.1442], ["Cl", "1a", 0.5783, 0.2182, 0.5122]], "relaxed_in": "r²SCAN+rVV10", "before_relaxation": {"source": "a measured one from the Crystallography Open Database", "space_group": "P1", "cell": {"a": 9.112, "b": 9.76, "c": 9.976, "alpha": 84.68, "beta": 62.89, "gamma": 63.4}, "sites": [["C", "1a", 0, 0, 0], ["C", "1a", 0.0002, 0.5089, 0.8781], ["C", "1a", 0.0146, 0.5198, 0.0093], ["C", "1a", 0.0259, 0.8067, 0.4376], ["C", "1a", 0.0535, 0.8331, 0.5719], ["C", "1a", 0.066, 0.5343, 0.4196], ["C", "1a", 0.0973, 0.0102, 0.733], ["C", "1a", 0.1414, 0.0276, 0.9837], ["C", "1a", 0.1904, 0.4124, 0.0177], ["C", "1a", 0.2403, 0.0359, 0.7195], ["C", "1a", 0.2656, 0.0434, 0.8449], ["C", "1a", 0.3498, 0.4457, 0.9137], ["C", "1a", 0.4998, 0.1829, 0.153], ["C", "1a", 0.5028, 0.1639, 0.2911], ["C", "1a", 0.5592, 0.2845, 0.064], ["C", "1a", 0.5672, 0.2444, 0.3374], ["C", "1a", 0.6266, 0.363, 0.1112], ["C", "1a", 0.6292, 0.3447, 0.2493], ["C", "1a", 0.6894, 0.6409, 0.5678], ["C", "1a", 0.6943, 0.7218, 0.9892], ["C", "1a", 0.7046, 0.7307, 0.1227], ["C", "1a", 0.7595, 0.7457, 0.5378], ["C", "1a", 0.8045, 0.4829, 0.5253], ["C", "1a", 0.8446, 0.6106, 0.867], ["C", "1a", 0.864, 0.6307, 0.1325], ["C", "1a", 0.9515, 0.691, 0.4641], ["C", "1a", 0.9759, 0.9926, 0.874], ["C", "1a", 0.9927, 0.4305, 0.4508], ["H", "1a", 0.0725, 0.3239, 0.4206], ["H", "1a", 0.0982, 0.431, 0.7964], ["H", "1a", 0.1445, 0.7689, 0.3443], ["H", "1a", 0.169, 0.4233, 0.1226], ["H", "1a", 0.1952, 0.4972, 0.3674], ["H", "1a", 0.2232, 0.3052, 0.9895], ["H", "1a", 0.3214, 0.0485, 0.6243], ["H", "1a", 0.3483, 0.4583, 0.8147], ["H", "1a", 0.3643, 0.0588, 0.8358], ["H", "1a", 0.458, 0.1276, 0.1193], ["H", "1a", 0.4613, 0.0968, 0.3526], ["H", "1a", 0.5602, 0.6774, 0.6183], ["H", "1a", 0.5868, 0.7904, 0.9816], ["H", "1a", 0.6032, 0.8047, 0.2064], ["H", "1a", 0.6704, 0.4286, 0.0491], ["H", "1a", 0.672, 0.399, 0.283], ["H", "1a", 0.6793, 0.8524, 0.5665], ["H", "1a", 0.7543, 0.4129, 0.5474], ["H", "1a", 0.8392, 0.6053, 0.7759], ["H", "1a", 0.8708, 0.6375, 0.2227], ["H", "1a", 0.8779, 0.9757, 0.8836], ["H", "1a", 0.9203, 0.9864, 0.0953], ["H", "1a", 0.939, 0.9051, 0.4239], ["H", "1a", 0.9471, 0.8379, 0.6678], ["O", "1a", 0.2341, 0.003, 0.4365], ["O", "1a", 0.5859, 0.148, 0.8309], ["S", "1a", 0.0621, 0.0159, 0.5701], ["S", "1a", 0.5815, 0.2915, 0.8758], ["Br", "1a", 0.2807, 0.6612, 0.5598], ["Br", "1a", 0.3263, 0.6354, 0.9836], ["Cl", "1a", 0.1683, 0.0399, 0.1443], ["Cl", "1a", 0.5739, 0.2173, 0.5101]]}}, "measured": ["Measured at 213 K: a = 9.112 Å, b = 9.760 Å, c = 9.976 Å, α = 84.68°, β = 62.89° and γ = 63.40° (Hoffmann et al., Chemistry - A European Journal, 2000; COD 1100202). The relaxed volume is 4.6% smaller. In the measured cell, the relaxed fractional coordinates put every atom but H within 0.13 Å of its measured place, and every H within 0.30 Å. A measured place of H is often rough, above all where it was found with X-rays, which hardly see H and put it too near the atom that it is bonded to."], "notes_on_the_results": {"notes": ["DFT reaches this structure both by itself and after a learned potential has taken the relaxation's first steps. No distortion of lower symmetry was looked for, except any that an order of spins or orbitals brings, so the crystal may be unstable against one.", "The strongest bonds, judged by their lengths, form separate C₁₄H₁₂OSBrCl groups, and the shortest contact between those is H–H at 2.11 Å. Between atoms other than H it is O–Cl at 3.07 Å.", "No moments survive from a start with parallel spins.", "The band gap is indirect, from the zone-boundary point k = (0, 0.5, −0.5) to the zone-boundary point k = (0.5, 0.5, 0.5). The least direct gap lies at the zone-boundary point k = (0, 0, 0.5). Here k is in the reciprocal axes of the conventional cell."]}, "run_times": {"relaxation_and_ground_state": ["The learned potential PET-MAD, first guess at the structure, which DFT may not use (60 atoms): 46 s on 4 vCPUs (AMD EPYC).", "r²SCAN+rVV10 single point, 2 runs (60 atoms, 3×3×3 k-mesh, spin-polarised): 56 to 92 s each on 16 vCPUs (Intel Xeon).", "r²SCAN+rVV10 relaxation, 5 runs (60 atoms): from 29 s (3×3×3 k-mesh, 2 steps) to 1.7 min (3×3×3 k-mesh, 13 steps) on 16 vCPUs (Intel Xeon), summing to 4.9 min.", "r²SCAN+rVV10 single point with band energies, 2 runs (60 atoms, 3×3×3 k-mesh): 60 s (bands at 106 k-points) and 86 s (bands at 68 k-points) on 16 vCPUs (Intel Xeon).", "Together these used 2.7 vCPU-hours."]}}